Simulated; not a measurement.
{"title": "SiH₄(g) + Cl* → H* + SiH₃Cl(g), at a surface Si atom on Cl-covered Si(001)-2×1, strained by +3.0% in its plane", "sort": "exchange with a surface group", "process": "epitaxy on Si from the vapour, or its doping, pretreatment or contamination", "equation": "SiH₄(g) + Cl* → H* + SiH₃Cl(g)", "surface": "Cl-covered Si(001)-2×1, strained by +3.0% in its plane: rows of dimers, eight to a cell. Each dangling bond bears Cl. The site is a surface Si atom. In the equation, * marks a group on the surface.", "molecules": ["silane"], "series": [{"series": "exchange with a surface group, as the strain changes (reaction: SiH₄(g) + Cl* → H* + SiH₃Cl(g); crystal: Si; face: (001)-2×1; cover of the other sites: Cl; at a surface Si atom)", "what_changes": "the strain", "here": "strained by +3.0% in its plane"}, {"series": "exchange with a surface group, as the reaction changes (crystal: Si; face: (001)-2×1; cover of the other sites: Cl; strain: strained by +3.0% in its plane; at a surface Si atom)", "what_changes": "the reaction", "here": "SiH₄(g) + Cl* → H* + SiH₃Cl(g)"}], "method": {"slab": "The slab has 7 atomic layers, and was built, before its strain, at the bulk's r²SCAN+rVV10 lattice constants. Its lowest two layers are held, as is the underside's ending of H. The top's reconstruction and cover were chosen, and weren't tested against others. For this record DFT relaxed all but the 64 held atoms of the slab's 160 (Si₁₁₂H₃₂Cl₁₆), in a periodic cell of 15.84 by 15.84 Å at 90° (2.51 nm²) that is 27.5 Å high.", "dft": "Plane-wave PAW DFT in our DFT code, with a cutoff of 510 eV (around which the plane waves fade out), the single k-point (0.25, 0.25), Gaussian smearing of 0.02 eV and a dipole correction. Each gas is one molecule in a box, at the same cutoff. Structures were converged on r²SCAN+rVV10's own forces, to 0.03 eV/Å unless a doubt says otherwise, by our optimiser, in which a learned potential only chooses the next point. Each energy is then a single point with a search for lower electronic states, magnetic ones included. The values in HSE06-D3(BJ), rev-vdW-DF2, RPBE and ωB97M-V are such single points on r²SCAN+rVV10's structures, and not those methods' own minima or saddles. RPBE has no dispersion term, so can put a state that dispersion binds, as it does a large adsorbed molecule, far too high.", "search": "Paths were searched with the potential PET-MAD (PET-MAD-S 1.6, learned from r²SCAN without spin), with D3(BJ) added. From 1 choice of reacting atoms it relaxed 109 poses with the bonds half made, tried to climb from 15 of them to saddles, and drove the bonds from 10 other starts, and found 9 paths, repeats included. 2 of the lowest paths were then tried in DFT. The record gives one that runs downhill from the gas if there is one, and otherwise the lowest, preferring those without side reactions. Each saddle has a negative curvature in DFT, and was followed down on both sides. A lower path, or another reaction altogether, may exist. Any barrier between the gas and the path's start wasn't searched for in DFT.", "clusters": "A value “on a cluster” is the slab's in ωB97M-V, plus the named method's less ωB97M-V's on H13ClSi5, which is cut from each structure around the reacting atoms, with H on its 9 cut bonds. A gas is its own cluster. Those runs are our DFT code's, all-electron and scalar-relativistic, with the functionals in x2c-TZVPPall with added diffuse functions, and with no counterpoise correction. CCSD(T) is on restricted Hartree–Fock orbitals, with a frozen core and frozen natural orbitals, in x2c-TZVPPall, and MP2 adds the step to x2c-QZVPPall with diffuse functions, without extrapolating. Whatever the cluster leaves out, such as most of a molecule's binding by dispersion, stays the hybrid's. As a test of the cut, the change from r²SCAN+rVV10 to ωB97M-V in the barrier differs by 0.09 eV between cluster and slab, or 6% of that value.", "zero_point_terms": "They are harmonic, from the vibrations of 10 atoms at and around the reacting bonds, with all the others held. Each is for r²SCAN+rVV10's own states, and needn't suit a method whose value is between others.", "warnings": "The optimiser's points go through the program's interface for dynamics, which can warn of a trajectory's energy whenever the search jumps to an unrelated structure. A real change of electronic state at a given structure shows against its single point, and is then listed as a doubt."}, "known_errors": ["This sort of step hasn't been checked against measurements. Where 17 of our saddles' energies from the gas were set against experiments, mostly for small molecules on silicon and metals, r²SCAN+rVV10 was off by 0.38 eV on average (70% of their mean size), and too low in 16. On the same structures the error was 0.30 eV (55%) in rev-vdW-DF2, 0.28 eV (51%) in RPBE.", "In 94 random steps of this kind, a second search with two to four times the tries found a path more than 0.1 eV lower, or one with no barrier, in 6, where barriers averaged 1.0 eV. Six slower ones hadn't ended, and neither search can find a mechanism that wasn't among its routes.", "On our structures, mostly of non-metals, VASP's single points repeated 133 of r²SCAN+rVV10's barriers to 0.008 eV on average (1% of their mean size), and 159 reaction energies to 0.012 eV (1%). A finer k-mesh moved such values by under 0.01 eV on average (under 1%), and by 0.17 eV at most.", "Energies are electronic ones, extrapolated to no smearing, with no zero-point, thermal or entropy terms and no spin–orbit coupling. They hold for this slab and coverage, and the slab's size wasn't varied for this case."], "reacting_bonds": {"site_and_mechanism": "the two bonds swap partners", "bonds_to_form": ["H162–Si11", "Si161–Cl159"], "bonds_to_break": ["H162–Si161", "Si11–Cl159"]}, "outcome": "One saddle was found on the path.", "values": [{"quantity": "barrier", "definition": "The energy of the saddle less that of the path's start.", "eV": {"r²SCAN+rVV10": 1.47, "CCSD(T) on a cluster": 1.61, "HSE06-D3(BJ)": 1.44, "rev-vdW-DF2": 1.39, "RPBE": 1.95, "ωB97M-V": 1.53}, "agreement": "The slab's 4 methods with dispersion span 0.14 eV, or 10% of r²SCAN+rVV10's value.", "zero_point_term_to_add_eV": {"r²SCAN+rVV10": 0.01}}, {"quantity": "saddle's energy from the gas", "definition": "The energy of the saddle less that of the reactants apart. It's negative where the saddle lies below the gas's level.", "eV": {"r²SCAN+rVV10": 1.35, "CCSD(T) on a cluster": 1.46, "HSE06-D3(BJ)": 1.27, "rev-vdW-DF2": 1.27, "RPBE": 2.03, "ωB97M-V": 1.38}, "agreement": "The slab's 4 methods with dispersion agree on the sign, and span 0.11 eV, or 8% of r²SCAN+rVV10's value. RPBE, without dispersion, has the same sign as r²SCAN+rVV10.", "zero_point_term_to_add_eV": {"r²SCAN+rVV10": 0.03}}, {"quantity": "reverse barrier", "definition": "The energy of the saddle less that of the path's end.", "eV": {"r²SCAN+rVV10": 1.44, "CCSD(T) on a cluster": 1.7, "HSE06-D3(BJ)": 1.41, "rev-vdW-DF2": 1.32, "RPBE": 1.38, "ωB97M-V": 1.63}, "agreement": "The slab's 4 methods with dispersion span 0.31 eV, or 22% of r²SCAN+rVV10's value.", "zero_point_term_to_add_eV": {"r²SCAN+rVV10": -0.03}}, {"quantity": "largest rise", "definition": "Each method's own largest rise from one state to a later one, between the reactants and the products, among the states that it calculated. In r²SCAN+rVV10 it's from the path's start to the saddle.", "eV": {"r²SCAN+rVV10": 1.47, "CCSD(T) on a cluster": 1.61, "HSE06-D3(BJ)": 1.44, "rev-vdW-DF2": 1.39, "RPBE": 2.03, "ωB97M-V": 1.53}, "agreement": "The slab's 4 methods with dispersion span 0.14 eV, or 10% of r²SCAN+rVV10's value.", "zero_point_term_to_add_eV": {"r²SCAN+rVV10": 0.01}}, {"quantity": "adsorption energy", "definition": "The energy of the path's start less that of the reactants apart. It's negative where the gas binds, before it reacts. Only places near the reacting sites were searched.", "eV": {"r²SCAN+rVV10": -0.12, "CCSD(T) on a cluster": -0.15, "HSE06-D3(BJ)": -0.17, "rev-vdW-DF2": -0.12, "RPBE": 0.08, "ωB97M-V": -0.15}, "agreement": "The slab's 4 methods with dispersion agree on the sign, and span 0.05 eV, or 42% of r²SCAN+rVV10's value. RPBE, without dispersion, has the opposite sign to r²SCAN+rVV10.", "zero_point_term_to_add_eV": {"r²SCAN+rVV10": 0.02}}, {"quantity": "reaction energy", "definition": "The energy of the products apart less that of the reactants apart. It's negative where the step releases energy. The surface after was relaxed from this path's end, and may not be in its lowest form.", "eV": {"r²SCAN+rVV10": 0.0, "CCSD(T) on a cluster": -0.02, "HSE06-D3(BJ)": 0.04, "rev-vdW-DF2": 0.04, "RPBE": -0.14, "ωB97M-V": 0.0}, "agreement": "The slab's 4 methods with dispersion span 0.04 eV.", "zero_point_term_to_add_eV": {"r²SCAN+rVV10": 0.03}}, {"quantity": "reaction energy before anything leaves", "definition": "The energy of the path's end less that of the reactants apart.", "eV": {"r²SCAN+rVV10": -0.09, "CCSD(T) on a cluster": -0.24, "HSE06-D3(BJ)": -0.15, "rev-vdW-DF2": -0.05, "RPBE": 0.65, "ωB97M-V": -0.24}, "agreement": "The slab's 4 methods with dispersion agree on the sign, and span 0.19 eV. RPBE, without dispersion, has the opposite sign to r²SCAN+rVV10.", "zero_point_term_to_add_eV": {"r²SCAN+rVV10": 0.07}}, {"quantity": "desorption energy of what leaves", "definition": "The energy of the products apart less that of the path's end. It includes the surface's relaxation afterwards, and no barrier to it was searched for.", "eV": {"r²SCAN+rVV10": 0.09, "CCSD(T) on a cluster": 0.22, "HSE06-D3(BJ)": 0.19, "rev-vdW-DF2": 0.08, "RPBE": -0.79, "ωB97M-V": 0.24}, "agreement": "The slab's 4 methods with dispersion agree on the sign, and span 0.16 eV. RPBE, without dispersion, has the opposite sign to r²SCAN+rVV10.", "zero_point_term_to_add_eV": {"r²SCAN+rVV10": -0.03}}], "rate_constants": {"about": "log₁₀ of rates in s⁻¹ over one saddle at one site, by harmonic transition-state theory. Each takes its method's energies, and r²SCAN+rVV10's quantum vibrations of the atoms that the zero-point terms cover, with those under 50 cm⁻¹ raised to that. The spread is that of the methods with dispersion. It isn't the whole error, since tunnelling, other paths, anharmonic motion and the other atoms' entropy are left out. None is given where a barrier is too low for the theory, or from a molecule that the method binds by under 3kT. They haven't been checked against measurements, and aren't rates of growth or etching.", "tables": [{"of": "From the gas over the saddle. It's for a free site and an ideal gas at 1 Torr, and holds while adsorbed molecules mostly desorb again. None is given where they would mostly fill the site.", "rates": [{"celsius": 400, "log10_per_second": {"r²SCAN+rVV10": -7.6, "CCSD(T) on a cluster": -8.4, "HSE06-D3(BJ)": -7.0, "rev-vdW-DF2": -7.0, "RPBE": -12.7, "ωB97M-V": -7.8}, "spread_in_decades": 1.4}, {"celsius": 600, "log10_per_second": {"r²SCAN+rVV10": -5.1, "CCSD(T) on a cluster": -5.7, "HSE06-D3(BJ)": -4.6, "rev-vdW-DF2": -4.6, "RPBE": -9.0, "ωB97M-V": -5.3}, "spread_in_decades": 1.1}, {"celsius": 800, "log10_per_second": {"r²SCAN+rVV10": -3.5, "CCSD(T) on a cluster": -4.0, "HSE06-D3(BJ)": -3.1, "rev-vdW-DF2": -3.1, "RPBE": -6.7, "ωB97M-V": -3.6}, "spread_in_decades": 0.9}, {"celsius": 1000, "log10_per_second": {"r²SCAN+rVV10": -2.3, "CCSD(T) on a cluster": -2.8, "HSE06-D3(BJ)": -2.0, "rev-vdW-DF2": -2.0, "RPBE": -5.0, "ωB97M-V": -2.5}, "spread_in_decades": 0.8}]}, {"of": "Backwards from the path's end over the saddle. The molecule can desorb instead, so this doesn't rank gases by how readily they react.", "rates": [{"celsius": 400, "log10_per_second": {"r²SCAN+rVV10": null, "CCSD(T) on a cluster": 0.0, "HSE06-D3(BJ)": null, "rev-vdW-DF2": null, "RPBE": null, "ωB97M-V": 0.6}}]}]}, "states": {"about": "All of these are r²SCAN+rVV10's, unless a key names another method. An atom's number is its place in the cell, and a bonded neighbour is any atom within about 1.3 times the sum of the covalent radii, which at a saddle can be a mere contact. Energies count from the surface before the step, with any arriving gas far away. An imaginary wavenumber is from DFT's curvature along a direction that the optimiser's model gave, so its size is a lower limit. Stiff vibrations are the harmonic ones above 1300 cm⁻¹, of the atoms around the reacting bonds alone. Bader's charges are left out where their basins were doubtful, and on a slab with covalent bonds between like atoms, where their signs can mislead. Löwdin's are on another scale, and are too positive by the electrons that their orbitals miss, as their mean shows. A slab's gap and edges are those of the whole thin slab at its k-points, surface states and underside included, so they aren't the material's own. Those points omit Γ, so they can overstate even the slab's gap, and serve only to compare states. Where a molecule has no bound empty level, its LUMO is a state of its box. The dipole is the whole cell's, and is positive where its positive end is on top.", "in_order": [{"state": "the surface before the step", "is": "a minimum", "lengths_Å": {"Si11–Cl159": 2.06}, "bonded_neighbours_Å": {"Si11": "Cl159 2.06, Si27 2.39, Si23 2.39, Si12 2.44", "Cl159": "Si11 2.06"}, "loewdin_charges_e": {"Si11": 0.37, "Cl159": -0.2, "mean of all atoms": 0.04}, "gap_eV": {"r²SCAN+rVV10": 1.49, "HSE06-D3(BJ)": 1.96}, "band_edges_from_the_vacuum_eV": {"r²SCAN+rVV10": {"highest_filled": -6.39, "lowest_empty": -4.89}, "HSE06-D3(BJ)": {"highest_filled": -6.72, "lowest_empty": -4.77}}, "dipole_e_Å": -1.3}, {"state": "the arriving gas", "is": "a molecule of SiH₄", "lengths_Å": {"H162–Si161": 1.48}, "stiff_vibrations_per_cm": [2237, 2242, 2243, 2244], "bonded_neighbours_Å": {"Si161": "H164 1.48, H163 1.48, H162 1.48, H165 1.48", "H162": "Si161 1.48"}, "loewdin_charges_e": {"Si161": 0.56, "H162": -0.08, "mean of all atoms": 0.05}, "homo_lumo_gap_eV": {"r²SCAN+rVV10": 8.81, "HSE06-D3(BJ)": 9.0}}, {"state": "the path's start", "is": "a minimum", "energy_eV": -0.12, "lengths_Å": {"H162–Si11": 4.62, "Si161–Cl159": 3.76, "H162–Si161": 1.48, "Si11–Cl159": 2.06}, "stiff_vibrations_per_cm": [2232, 2236, 2237, 2256], "bonded_neighbours_Å": {"Si11": "Cl159 2.06, Si27 2.39, Si23 2.39, Si12 2.44", "Cl159": "Si11 2.06", "Si161": "H162 1.48, H164 1.48, H165 1.48, H163 1.48", "H162": "Si161 1.48"}, "loewdin_charges_e": {"Si11": 0.37, "Cl159": -0.2, "Si161": 0.54, "H162": -0.09, "mean of all atoms": 0.04}, "gap_eV": {"r²SCAN+rVV10": 1.49, "HSE06-D3(BJ)": 1.96}, "dipole_e_Å": -1.33}, {"state": "the saddle", "is": "a saddle", "energy_eV": 1.35, "lengths_Å": {"H162–Si11": 1.62, "Si161–Cl159": 2.49, "H162–Si161": 1.7, "Si11–Cl159": 2.47}, "angles_deg": {"Si161–H162–Si11": 136, "Cl159–Si11–H162": 74, "H162–Si161–Cl159": 73, "Si11–Cl159–Si161": 77}, "imaginary_wavenumber_per_cm": 304, "stiff_vibrations_per_cm": [1705, 2182, 2251, 2295], "bonded_neighbours_Å": {"Si11": "H162 1.62, Si23 2.37, Si27 2.39, Si12 2.48, Cl159 2.47", "Cl159": "Si11 2.47, Si161 2.49", "Si161": "H165 1.47, H163 1.47, H164 1.49, H162 1.70, Cl159 2.49", "H162": "Si11 1.62, Si161 1.70"}, "loewdin_charges_e": {"Si11": 0.34, "Cl159": -0.34, "Si161": 0.74, "H162": -0.12, "mean of all atoms": 0.04}, "gap_eV": {"r²SCAN+rVV10": 1.46, "HSE06-D3(BJ)": 1.92}, "dipole_e_Å": -1.06}, {"state": "the path's end", "is": "a minimum", "energy_eV": -0.09, "lengths_Å": {"H162–Si11": 1.49, "Si161–Cl159": 2.07, "H162–Si161": 3.0, "Si11–Cl159": 3.53}, "stiff_vibrations_per_cm": [2194, 2249, 2265, 2268], "bonded_neighbours_Å": {"Si11": "H162 1.49, Si27 2.39, Si23 2.39, Si12 2.41", "Cl159": "Si161 2.07", "Si161": "H163 1.48, H165 1.48, H164 1.48, Cl159 2.07", "H162": "Si11 1.49"}, "loewdin_charges_e": {"Si11": 0.17, "Cl159": -0.25, "Si161": 0.76, "H162": -0.05, "mean of all atoms": 0.04}, "gap_eV": {"r²SCAN+rVV10": 1.51, "HSE06-D3(BJ)": 1.97}, "dipole_e_Å": -0.99}, {"state": "the surface after the step", "is": "a minimum", "lengths_Å": {"H162–Si11": 1.49}, "stiff_vibrations_per_cm": [2182], "bonded_neighbours_Å": {"Si11": "H162 1.49, Si27 2.39, Si23 2.39, Si12 2.43", "H162": "Si11 1.49"}, "loewdin_charges_e": {"Si11": 0.15, "H162": -0.02, "mean of all atoms": 0.04}, "gap_eV": {"r²SCAN+rVV10": 1.5, "HSE06-D3(BJ)": 1.97}, "band_edges_from_the_vacuum_eV": {"r²SCAN+rVV10": {"highest_filled": -6.35, "lowest_empty": -4.85}, "HSE06-D3(BJ)": {"highest_filled": -6.69, "lowest_empty": -4.72}}, "dipole_e_Å": -1.25}, {"state": "the leaving gas", "is": "a molecule of SiH₃Cl", "lengths_Å": {"Si161–Cl159": 2.05}, "stiff_vibrations_per_cm": [2246, 2256, 2258], "bonded_neighbours_Å": {"Cl159": "Si161 2.05", "Si161": "H163 1.48, H165 1.48, H164 1.48, Cl159 2.05"}, "loewdin_charges_e": {"Cl159": -0.26, "Si161": 0.8, "mean of all atoms": 0.06}, "homo_lumo_gap_eV": {"r²SCAN+rVV10": 7.31, "HSE06-D3(BJ)": 7.88}}]}, "structures": {"about": "Positions in Å of the reacting groups and the atoms that hold them, with the vacuum along +z. The slab is periodic in its plane, so two bonded atoms may be printed a cell apart. The minima and saddles are r²SCAN+rVV10's.", "the path's start": "Si11 8.68 7.92 14.77; Si12 11.12 7.92 14.77; Si23 8.03 5.94 13.60; Si27 8.03 9.90 13.60; Cl159 8.00 7.92 16.72; Si161 9.49 6.37 19.80; H162 10.13 5.77 18.60; H163 8.04 6.07 19.78; H164 10.10 5.78 21.02; H165 9.70 7.83 19.80", "the saddle": "Si11 8.62 7.89 14.74; Si12 11.09 7.92 14.72; Si23 8.05 5.92 13.55; Si27 8.05 9.91 13.59; Cl159 6.35 7.97 15.71; Si161 7.81 7.57 17.69; H162 8.81 7.61 16.32; H163 6.65 6.78 18.15; H164 9.01 6.90 18.27; H165 7.80 9.00 18.04", "the path's end": "Si11 8.74 7.94 14.78; Si12 11.15 7.93 14.74; Si23 8.06 5.94 13.66; Si27 8.05 9.89 13.60; Cl159 6.03 6.23 16.26; Si161 6.37 6.93 18.18; H162 8.37 8.00 16.22; H163 5.23 6.50 19.02; H164 7.64 6.33 18.64; H165 6.47 8.41 18.10"}, "run_times": ["relaxations with the learned potential PET-MAD and D3(BJ) (160 atoms): 25 s on 8 vCPUs (AMD EPYC).", "search for the step's paths with the learned potential PET-MAD and D3(BJ) (165 atoms): 3,389 s on 16 vCPUs (AMD EPYC).", "r²SCAN+rVV10 relaxation in our DFT code, with the learned potential PET-MAD choosing the steps, 3 runs (160 to 165 atoms): 74 to 546 s each on 16 vCPUs (AMD EPYC, Intel Xeon).", "r²SCAN+rVV10 single point in our DFT code, with a search for lower electronic states, 6 runs (160 to 165 atoms): 144 to 271 s each on 16 vCPUs (AMD EPYC, AMD EPYC 9755, Intel Xeon).", "r²SCAN+rVV10 relaxation of a molecule in our DFT code, with the learned potential PET-MAD choosing the steps, 2 runs (5 atoms): 19 to 47 s each on 8 vCPUs (AMD EPYC, Intel Xeon).", "r²SCAN+rVV10 single point of a molecule in our DFT code, with a search for lower electronic states, 2 runs (5 atoms): 20 to 37 s each on 8 vCPUs (AMD EPYC, Intel Xeon).", "r²SCAN+rVV10 search for saddles and their ends in our DFT code, with the learned potential PET-MAD choosing the steps (165 atoms): 1,923 s on 16 vCPUs (AMD EPYC).", "rev-vdW-DF2 single point of a molecule in our DFT code, with a search for lower electronic states, 2 runs (5 atoms): 10 to 25 s each on 8 vCPUs (AMD EPYC, AMD EPYC 9755).", "RPBE single point of a molecule in our DFT code, with a search for lower electronic states, 2 runs (5 atoms): 6 to 12 s each on 8 vCPUs (AMD EPYC, AMD EPYC 9755).", "HSE06-D3(BJ) single point of a molecule in our DFT code, with a search for lower electronic states, 2 runs (5 atoms): 15 to 25 s each on 8 vCPUs (AMD EPYC, AMD EPYC 9755).", "ωB97M-V single point of a molecule in our DFT code, with a search for lower electronic states, 2 runs (5 atoms): 37 to 94 s each on 8 vCPUs (AMD EPYC, AMD EPYC 9755).", "rev-vdW-DF2 single point in our DFT code, with a search for lower electronic states (160 atoms): 76 s on 16 vCPUs (AMD EPYC).", "RPBE single point in our DFT code, with a search for lower electronic states (160 atoms): 60 s on 16 vCPUs (AMD EPYC).", "HSE06-D3(BJ) single point in our DFT code, with a search for lower electronic states (160 atoms): 24 s on one H200.", "ωB97M-V single point in our DFT code, with a search for lower electronic states (160 atoms): 84 s on one H200.", "rev-vdW-DF2 single points on 4 structures in our DFT code, with a search for lower electronic states (165 atoms): 330 s on 16 vCPUs (AMD EPYC).", "RPBE single points on 4 structures in our DFT code, with a search for lower electronic states (165 atoms): 557 s on 16 vCPUs (Intel Xeon).", "HSE06-D3(BJ) single points on 4 structures in our DFT code, with a search for lower electronic states (165 atoms): 3,873 s on 16 vCPUs (Intel Xeon).", "a run of our DFT code that needed more memory (160 atoms): 989 s on 16 vCPUs (AMD EPYC).", "ωB97M-V single points on 4 structures in our DFT code, with a search for lower electronic states (165 atoms): 11,474 s on 32 vCPUs (Intel Xeon).", "r²SCAN+rVV10 force constants by finite differences in our DFT code, 5 runs (160 to 165 atoms): 712 to 1,923 s each on 16 vCPUs (AMD EPYC, Intel Xeon).", "r²SCAN+rVV10 force constants by finite differences in our DFT code, 2 runs (5 atoms): 48 to 130 s each on 8 vCPUs (AMD EPYC, AMD EPYC 9755).", "single points of a molecule or a capped cluster in HSE06-D3(BJ), ωB97M-V, r²SCAN+rVV10, in a triple-zeta basis, in our DFT code, 7 runs (5 to 19 atoms): 3 to 45 s each on 8 vCPUs (AMD EPYC, Intel Xeon).", "CCSD(T) of a molecule or a capped cluster in a triple-zeta basis, with MP2 in a quadruple-zeta one, in our DFT code, 4 runs (5 to 14 atoms): 4 to 128 s each on 8 vCPUs (AMD EPYC, Intel Xeon).", "CCSD(T) of a molecule or a capped cluster in a triple-zeta basis, with MP2 in a quadruple-zeta one, in our DFT code, 3 runs (19 atoms): 40 to 208 s each on 16 vCPUs (AMD EPYC, Intel Xeon)."]}